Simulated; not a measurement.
{"formula": "CsYIn2I6", "space_group": "R3", "property": "orbital make-up of the electronic states", "method": {"name": "r²SCAN+rVV10, with Löwdin's projections of the states", "program": "our DFT code", "known_error": "In our tests on 61 crystals, our DFT code and VASP agreed within 0.05 eV on a centre and 1 point on a share nine times in ten, but another choice of orbitals often changes a share by 10 to 60% of itself, and typically moves a centre by 0.1 eV, or by 0.3 for an early metal's d and 0.7 for a metal's p."}, "notes": ["Our DFT code projects the states on free atoms' orbitals, made orthogonal by Löwdin's method, and our own script averages over energy, so counts and shares are approximate.", "A shell's centre is the mean energy of the middle 80% of its filled states, over all its element's atoms, and its marks are the means around their 10% and 90% points. Its count includes its share of the bonds, so a formally empty shell has one too.", "Energies are from the valence-band top, and states are counted down to −17 eV. A shell may have gaps between its marks, so its centre is a mean and needn't be a level. Weight in a distant band can pull a mark far out, and the centre too.", "The shares of the highest filled and the lowest empty state are means over any states that are degenerate with them. Those within 0.3 eV can differ, since a flatter band nearby can outweigh that state.", "The rest of the states lies in shells that aren't named, such as most elements' outer s, or in no orbital, as between the atoms. Most metals' empty p shells aren't projected on, so their neighbours' counts and shares take in part of that weight.", "The empty d shell of Cs isn't projected on, so the other atoms' shares take in part of that weight.", "The d shell of Y is wide enough to take in part of the neighbours' states, so its weight in the filled states can be too high.", "These states are calculated without spin–orbit coupling, which would split Cs 5p, I 5p and In 5p.", "The remaining notes are on the crystal's structure and ground state.", "The gap of a halide in r²SCAN+rVV10 is typically 25 to 35% too narrow, by our tests."], "structure": {"cell": {"a": 8.528, "c": 22.597}, "sites": [["Cs", "3a", 0, 0, 0], ["Y", "3a", 0, 0, 0.4816], ["In", "3a", 0, 0, 0.2902], ["In", "3a", 0, 0, 0.8127], ["I", "9b", 0.0023, 0.2928, 0.5569], ["I", "9b", 0.025, 0.608, 0.0649]], "relaxed_in": "r²SCAN+rVV10", "starting_structure": "a calculated one from the Alexandria database"}, "values": {"filled_shells": {"Cs 5p": {"electrons_per_atom": 6.0, "centre_eV": -8.65, "lower_mark_eV": -8.7, "upper_mark_eV": -8.6}, "Y 4d": {"electrons_per_atom": 1.8, "centre_eV": null, "lower_mark_eV": null, "upper_mark_eV": -1.5}, "In 5s": {"electrons_per_atom": 1.9, "centre_eV": -3.08, "lower_mark_eV": -5.0, "upper_mark_eV": -0.5}, "In 5p": {"electrons_per_atom": 1.0, "centre_eV": null, "lower_mark_eV": null, "upper_mark_eV": -1.7}, "I 5p": {"electrons_per_atom": 5.4, "centre_eV": -2.45, "lower_mark_eV": -3.7, "upper_mark_eV": -1.4}}, "shares_within_0.3_eV_of_the_valence_band_top_percent": {"I 5p": 49, "In 5s": 42, "Y 4d": 6, "In 5p": 2, "the rest": 2}, "shares_within_0.3_eV_of_the_conduction_band_bottom_percent": {"Y 4d": 69, "In 5p": 17, "I 5p": 7, "the rest": 7}, "shares_of_the_highest_filled_state_percent": {"I 5p": 49, "In 5s": 43, "Y 4d": 6, "the rest": 1}, "shares_of_the_lowest_empty_state_percent": {"Y 4d": 66, "In 5p": 24, "I 5p": 3, "the rest": 7}}, "ground_state": {"method": "r²SCAN+rVV10", "program": "our DFT code", "energy_above_hull_meV_per_atom": 72, "magnetic_order": "none"}, "notes_on_the_results": {"notes": ["Part of Y 4d lies far down, among the s bands, which pull its lower mark down to −10.7 eV, and can pull its centre too, which comes out at −3.42 eV, so neither is given as a value.", "Part of In 5p lies far down, among the s bands, which pull its lower mark down to −12.6 eV, and can pull its centre too, which comes out at −4.24 eV, so neither is given as a value.", "The highest energy at which Cs 5p holds most of the states is −8.61 eV, and the next band begins 3.35 eV above that."]}, "run_times": {"this_property": ["Our DFT code, r²SCAN+rVV10 single point with density of states (10 atoms, 4×4×4 k-mesh, 8×8×8 k-mesh for the density of states): 67 s on 16 vCPUs (Intel Xeon)."]}}